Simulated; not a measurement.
{"formula": "C7H13FeNO9", "space_group": "P-1", "property": "effective masses", "method": {"name": "r²SCAN+U+rVV10 without spin–orbit coupling or phonons, as the bare bands' conductivity masses, averaged over each edge's carriers at 300 K", "program": "The DFT code and BoltzTraP2 26.3.1"}, "notes": ["A carrier's mass is the harmonic mean over directions.", "The distance to the next band is the least at one k-point, among the states within 0.1 eV of the edge.", "A density-of-states mass is that of one band with both spins which would hold as many carriers.", "The moments are held in their order, which a real crystal may have lost at 300 K. Another order, even of nearly the same energy, can halve or double a heavy mass.", "Values are capped at 50 mₑ. A heavier mass is only rough, and the interpolation's noise can make it far too light.", "These masses can depend strongly on the U, and with the same U two codes differed by a quarter in one of our tests. Real carriers in such a crystal may hop as small polarons, which are left out.", "Coordinates of k are in the reciprocal axes of the conventional cell.", "The remaining notes are on the crystal's structure and ground state.", "In our tests on oxides, the gap in r²SCAN with a U missed measured ones by 0.5 eV on average, and was about as often too wide as too narrow.", "r²SCAN+U+rVV10 can choose the wrong magnetic order, or give one to a crystal that really has none."], "caution": "Some of these results are doubtful; see the notes after them.", "values": {"electron_mass_mₑ": 4.4, "electron_masses_by_direction_mₑ": {"at 11° from [110]": 2.0, "at 9° from c": 6.7, "at 10° from [1−10]": 36}, "electron_density_of_states_mass_mₑ": 6.1, "effective_density_of_conduction_states_at_300_K_per_cm3": 3.8e+20, "conduction_bottom_at": "near k = (0.21, 0.29, −0.44)", "distance_to_the_next_conduction_band_of_its_spin_eV": 0.1, "distance_to_the_conduction_bottom_of_the_other_spin_eV": 0.01, "hole_mass_mₑ": "over 50", "hole_masses_by_direction_mₑ": {"at 18° from [111]": 42, "at 19° from b": "over 50", "at 10° from [10−1]": "over 50"}, "hole_density_of_states_mass_mₑ": 13, "effective_density_of_valence_states_at_300_K_per_cm3": 1.1e+21, "valence_top_at": "zone-boundary point k = (0.5, 0, −0.5)", "distance_to_the_next_valence_band_of_its_spin_eV": 1.0, "distance_to_the_valence_top_of_the_other_spin_eV": 0.2}, "structure": {"cell": {"a": 6.989, "b": 9.016, "c": 8.962, "alpha": 89.27, "beta": 99.72, "gamma": 107.84}, "sites": [["N", "2i", 0.1031, 0.2483, 0.9666], ["H", "2i", 0.01, 0.5459, 0.3334], ["H", "2i", -0.0702, 0.1417, 0.302], ["H", "2i", 0.0677, 0.772, 0.5518], ["H", "2i", 0.2276, 0.672, 0.8381], ["H", "2i", 0.202, 0.1466, 0.4963], ["H", "2i", 0.3548, 0.566, 0.4464], ["H", "2i", 0.3479, 0.049, 0.8759], ["H", "2i", 0.2854, 0.336, 0.1722], ["H", "2i", 0.304, 0.8889, 0.9539], ["H", "2i", 0.3845, 0.4927, 0.6058], ["H", "2i", 0.4224, 0.7387, 0.6338], ["H", "2i", 0.3807, 0.2141, 0.6349], ["H", "2i", 0.4024, 0.1233, 0.265], ["Fe", "1a", 0, 0, 0], ["Fe", "1f", 0.5, 0, 0.5], ["C", "2i", 0.0186, 0.2817, 0.8287], ["C", "2i", 0.0599, 0.4322, 0.7784], ["C", "2i", 0.1337, 0.8539, 0.2635], ["C", "2i", 0.1912, 0.5534, 0.875], ["C", "2i", 0.2255, 0.3654, 0.0599], ["C", "2i", 0.273, 0.5209, 0.0196], ["C", "2i", 0.4048, 0.6503, 0.1311], ["O", "2i", 0.021, 0.2175, 0.3794], ["O", "2i", 0.1582, -0.0115, 0.2099], ["O", "2i", 0.2366, 0.9573, 0.8954], ["O", "2i", 0.2326, 0.8281, 0.3853], ["O", "2i", 0.3052, 0.1192, 0.5712], ["O", "2i", 0.3264, 0.5657, 0.5487], ["O", "2i", 0.433, 0.7878, 0.0892], ["O", "2i", 0.4579, 0.8462, 0.6787], ["O", "2i", 0.4772, 0.6137, 0.2602]], "relaxed_in": "r²SCAN+U+rVV10 (U = 2.5 eV on Fe)", "starting_structure": "a measured one from the Crystallography Open Database"}, "ground_state": {"method": "r²SCAN+U+rVV10", "program": "dft", "energy_above_hull_meV_per_atom": 100, "magnetic_order": "ferrimagnetic", "kind_of_order_is_decided_in_this_method": false}, "notes_on_the_results": {"notes": ["Holes, whose edge lies at the zone-boundary point k = (0.5, 0, −0.5): 41.9 mₑ at 18° from [111], 460 at 19° from b and 1000 at 10° from [10−1], with a harmonic mean of 110. Their density-of-states mass, that of one band with both spins which would hold as many carriers as all their valleys do, is 12.7 mₑ. At the edge's own wavevector, the next band of its spin lies 1.08 eV lower. Among the states within 0.1 eV of the edge, that vertical distance falls to about 1.00 eV. The other spin's edge lies about 0.20 eV lower.", "The remaining notes are on the crystal's structure and ground state.", "Its volume ends 7% smaller and its cell's c ends 8% shorter than in the measured structure from which it began. The calculation leaves out thermal and zero-point expansion.", "The magnetic order is undecided, since the lowest states are too close to rank with confidence. Its opposed Fe moments are equal, as in an antiferromagnet, and it counts as ferrimagnetic only because no symmetry relates their sites."], "on_the_method": {"known_error": "We have no test on magnets or on bands as narrow as its electrons' and holes', whose masses depend strongly on the functional and the U, and whose real carriers often hop as small polarons."}}, "run_times": {"this_property": ["r²SCAN+U+rVV10 single point with band energies, 6 runs (62 atoms, 96 k-points, spin-polarised): from 67 s (bands at 1 k-point) to 3.6 min (bands at 320 k-points) on 16 vCPUs (AMD EPYC), summing to 14 min.", "BoltzTraP2, band interpolation and Boltzmann transport (62 atoms, 6 bands, 369 irreducible k-points): 5 s on 4 vCPUs (Intel Xeon).", "Together these used 3.6 vCPU-hours."]}}